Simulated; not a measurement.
{"formula": "Ba2Ti2F11", "space_group": "P3_221", "property": "effective masses", "method": {"name": "r²SCAN+U without spin–orbit coupling or phonons, as the bare bands' conductivity masses, averaged over each edge's carriers at 300 K", "program": "The DFT code and BoltzTraP2 26.3.1"}, "notes": ["A carrier's mass is the harmonic mean over directions.", "The distance to the next band is the least at one k-point, among the states within 0.1 eV of the edge.", "A density-of-states mass is that of one band with both spins which would hold as many carriers.", "The moments are held in their order, which a real crystal may have lost at 300 K. Another order, even of nearly the same energy, can halve or double a heavy mass.", "Values are capped at 50 mₑ. A heavier mass is only rough, and the interpolation's noise can make it far too light.", "These masses can depend strongly on the U, and with the same U two codes differed by a quarter in one of our tests. Real carriers in such a crystal may hop as small polarons, which are left out.", "The remaining notes are on the crystal's structure and ground state.", "In our tests on five chlorides and bromides, the gap in r²SCAN with a U was up to 1.5 eV too narrow. We have tested no fluoride, whose gap may be several eV too narrow.", "r²SCAN+U can choose the wrong magnetic order, or give one to a crystal that really has none.", "A U can give moments to a compound with one d electron that really has none, as it does the metal SrVO₃, and VO₂, whose ions really pair."], "caution": "Some of these results are doubtful; see the notes after them.", "structure": {"cell": {"a": 7.178, "c": 14.833}, "sites": [["Ba", "3a", 0.1929, 0, "2/3"], ["Ba", "3b", 0.4561, 0, "1/6"], ["Ti", "6c", 0.1713, 0.3926, 0.0971], ["F", "3a", 0.7636, 0, "2/3"], ["F", "6c", 0.0129, 0.781, 0.1551], ["F", "6c", 0.0522, 0.494, 0.011], ["F", "6c", 0.1234, 0.2736, 0.5652], ["F", "6c", 0.1674, 0.5303, 0.2041], ["F", "6c", 0.2294, 0.5674, 0.407]], "relaxed_in": "r²SCAN+U (U = 1.4 eV on Ti)", "starting_structure": "a calculated one from the Alexandria database"}, "values": {"electron_mass_mₑ": "over 50", "electron_masses_by_direction_mₑ": {"in the ab plane": "over 50", "along c": "over 50"}, "electron_density_of_states_mass_mₑ": 20, "effective_density_of_conduction_states_at_300_K_per_cm3": 2.3e+21, "conduction_bottom_at": "M", "distance_to_the_next_conduction_band_of_its_spin_eV": 0.0, "distance_to_the_conduction_bottom_of_the_other_spin_eV": 1.34, "hole_mass_mₑ": "over 50", "hole_masses_by_direction_mₑ": {"in the ab plane": "over 50", "along c": "over 50"}, "hole_density_of_states_mass_mₑ": 16, "effective_density_of_valence_states_at_300_K_per_cm3": 1.5e+21, "valence_top_at": "M", "distance_to_the_next_valence_band_of_its_spin_eV": 0.0, "distance_to_the_valence_top_of_the_other_spin_eV": "over 3"}, "ground_state": {"method": "r²SCAN+U", "program": "dft", "energy_above_hull_meV_per_atom": 61, "magnetic_order": "ferromagnetic", "kind_of_order_is_decided_in_this_method": false}, "notes_on_the_results": {"notes": ["Electrons, whose edge lies at M: 280 mₑ in the ab plane and 330 along c, with a harmonic mean of 290. Their density-of-states mass, that of one band with both spins which would hold as many carriers as all their valleys do, is 20.3 mₑ. At the edge's own wavevector, the next band of its spin lies 0.02 eV higher. Among the states within 0.1 eV of the edge, that vertical distance falls to zero. The other spin's edge lies about 1.34 eV higher.", "Holes, whose edge lies at M: 110 mₑ in the ab plane and 260 along c, with a harmonic mean of 140. Their density-of-states mass, that of one band with both spins which would hold as many carriers as all their valleys do, is 15.6 mₑ. At the edge's own wavevector, the next band of its spin lies 0.04 eV lower. Among the states within 0.1 eV of the edge, that vertical distance falls to zero. The other spin's edge lies about 4.17 eV lower.", "The gap of these bands, 0.23 eV, is well under HSE06's, 0.49, but HSE06 can overstate the gaps of such compounds, so either may be the nearer.", "The real crystal may be a metal, without these band edges.", "The remaining notes are on the crystal's structure and ground state.", "The magnetic order is undecided, since the lowest states are too close to rank with confidence."], "on_the_method": {"known_error": "We have no test on magnets or on bands as narrow as its electrons' and holes', whose masses depend strongly on the functional and the U, and whose real carriers often hop as small polarons."}}, "run_times": {"this_property": ["r²SCAN+U single point with band energies, 4 runs (45 atoms, 72 k-points, spin-polarised): from 49 s (bands at 17 k-points) to 8.6 min (bands at 320 k-points) on 16 vCPUs (AMD EPYC), summing to 18 min.", "BoltzTraP2, band interpolation and Boltzmann transport (45 atoms, 6 bands, 17 irreducible k-points): 3 s on 4 vCPUs (AMD EPYC).", "Together these used 4.9 vCPU-hours."]}}